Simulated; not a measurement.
{"formula": "HfZr3Al8", "space_group": "P3m1", "property": "electric field gradients and quadrupole couplings", "method": {"name": "r²SCAN", "program": "dft", "known_error": "In our tests on 74 crystals, 83 quadrupole couplings of various elements lay typically 10% from the measured ones, and within 25% four times in five, though small ones can be far off."}, "notes": ["The gradients are for atoms at rest. Vzz is the tensor's principal value of largest size. A coupling is the size of eQVzz/h, for the isotope's tabulated quadrupole moment Q (Stone, IAEA, INDC(NDS)-0833, 2021). A site's number counts its element's sites in the structure's order.", "Spin–orbit coupling is left out, which can move the gradients at and beside Hf. In our tests it moved some heavy elements' by next to nothing, and Bi's in Bi₂Se₃ by over half."], "caution": "Some of these results are doubtful; see the notes after them.", "values": {"sites": {"Hf": {"Vzz_1e21_V_per_m2": -3.05, "asymmetry": 0.0, "isotope": "177Hf", "quadrupole_coupling_size_MHz": 249, "highest_NQR_line_MHz": 53.3}, "Zr1": {"Vzz_1e21_V_per_m2": -1.4, "asymmetry": 0.0, "isotope": "91Zr", "quadrupole_coupling_size_MHz": 5.96, "highest_NQR_line_MHz": 1.79}, "Zr2": {"Vzz_1e21_V_per_m2": -1.12, "asymmetry": 0.0, "isotope": "91Zr", "quadrupole_coupling_size_MHz": 4.75, "highest_NQR_line_MHz": 1.42}, "Zr3": {"Vzz_1e21_V_per_m2": -1.16, "asymmetry": 0.0, "isotope": "91Zr", "quadrupole_coupling_size_MHz": 4.92, "highest_NQR_line_MHz": 1.48}, "Al1": {"Vzz_1e21_V_per_m2": 1.7, "asymmetry": 0.0, "Vzz_axis": "along c", "isotope": "27Al", "quadrupole_coupling_size_MHz": 6.04, "highest_NQR_line_MHz": 1.81}, "Al2": {"Vzz_1e21_V_per_m2": 1.54, "asymmetry": 0.0, "Vzz_axis": "along c", "isotope": "27Al", "quadrupole_coupling_size_MHz": 5.45, "highest_NQR_line_MHz": 1.63}, "Al3": {"Vzz_1e21_V_per_m2": 0.51, "asymmetry": 0.28, "Vzz_axis": "at right angles to c", "isotope": "27Al", "quadrupole_coupling_size_MHz": 1.79, "highest_NQR_line_MHz": 0.53}, "Al4": {"Vzz_1e21_V_per_m2": 0.5, "asymmetry": 0.88, "Vzz_axis": "at right angles to c", "isotope": "27Al", "quadrupole_coupling_size_MHz": 1.78, "highest_NQR_line_MHz": 0.479}}}, "structure": {"cell": {"a": 5.27, "c": 8.71}, "sites": [["Hf", "1a", 0, 0, 0], ["Zr", "1a", 0, 0, 0.3705], ["Zr", "1b", "1/3", "2/3", 0.4999], ["Zr", "1b", "1/3", "2/3", 0.872], ["Al", "1c", "2/3", "1/3", 0.4354], ["Al", "1c", "2/3", "1/3", 0.936], ["Al", "3d", 0.4958, 0.5042, 0.1848], ["Al", "3d", 0.8374, 0.1626, 0.6863]], "relaxed_in": "r²SCAN", "starting_structure": "a calculated one from the Alexandria database"}, "ground_state": {"method": "r²SCAN", "program": "dft", "energy_above_hull_meV_per_atom": 1, "magnetic_order": "none"}, "notes_on_the_results": {"notes": ["By Löwdin's projections, Al1's p orbital along the axis of Vzz holds 0.64 electrons, and the two across it 0.83 each on average; Al2's p orbital along the axis of Vzz holds 0.64 electrons, and the two across it 0.83 each on average; Al3's p orbital along the axis of Vzz holds 0.71 electrons, and the two across it 0.83 each on average. These counts move charge from anions to cations, so they compare only between sites with like neighbours, and to about 0.03 electron. In our tests an imbalance of under 0.2 electron followed the gradient poorly.", "At Hf, Zr1, Zr2 and Zr3, a coarser mesh of k-points may change the gradient by up to a quarter, or by 0.04 × 10²¹ V/m² where it is small.", "Where the asymmetry is near 1, Vzz's sign and axis say little."]}, "run_times": {"this_property": ["r²SCAN single point with electric field gradients (12 atoms, 1,125 k-points): 13 s on 16 vCPUs (AMD EPYC).", "r²SCAN single point with electric field gradients (12 atoms, 450 k-points): 27 s on 4 vCPUs (AMD EPYC).", "r²SCAN single point (12 atoms, 450 k-points): 25 s on 4 vCPUs (AMD EPYC).", "Together these used 6.9 vCPU-minutes."]}}